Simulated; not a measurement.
{"material": "amorphous B₆₇Si₂₄N₉ at 2.292 g/cm³", "family": "covalent amorphous films", "design": {"base": "B", "second": "N", "second_percent": 9, "third": "Si", "third_percent": 24, "fourth": null, "fourth_percent": 0, "packing": 91}, "nominal_atomic_percent": {"B": 67.0, "N": 9.0, "Si": 24.0}, "method": "One cell of this glass, which learned potentials quenched from the melt and DFT then relaxed. One cell's values scatter about the glass's. Springs hindered gas molecules from forming while it was hot, and where there is Si they also hinder any O from bonding to C or H. The density is an input. So fast a quench leaves far more dangling bonds than a real film has, and the composition may really crystallise or unmix. VASP then calculated the cells in r²SCAN+rVV10 at one k-point, without spin. A cell counts as relaxed if no force is over 0.15 eV/Å. A learned potential proposes how the ions follow a strain or a field, and directions in which it slides are pinned. That can leave one cell's modulus a fifth too high. The moduli are Voigt's averages, an upper bound. Neighbours are counted within 0.4 Å of the sum of their covalent radii but not across four-membered rings, and their means are over the atoms other than hydrogen. The mean bond length averages each kind of bond's median, and leaves out bonds to hydrogen. The formation energy is from the elements' crystals and molecules, whose runs had their own cutoff and k-meshes, with no correction. The electrons' responses are plain r²SCAN's. The spectrum is of independent electrons on a finer mesh, with the empty bands raised by HSE06's shift. The index is at 633 nm, from ε∞ in a finite field, with that spectrum's dispersion. A defect's absorption can pull a cell's index below √ε∞.", "check_against_measurements": {"summary": "Against measurements on deposited films, at their measured densities, this method's mean error, and its root-mean-square error in a change, were: Young's modulus 15% high and 31% (9 cases, and 4 with no value); index 31% high and 76% (10 cases, and 7 with no value); dielectric constant κ 4% low and 23% (13 cases, and 1 with no value). Over amorphous materials of all sorts, they were 1% high and 2% for 50 bond lengths, and 1% high and 13% for 53 coordination numbers. The index did no better than predicting no change. No formation energy or thermal conductivity was compared.", "properties": {"Young's modulus": {"bar": "missed, with an error in a change of 31%, against a bar of 22% and 143% for predicting no change", "least_change_taken_as_resolved": "37%"}, "dielectric constant κ": {"bar": "missed, with an error in a change of 23%, against a bar of 15% and 40% for predicting no change", "least_change_taken_as_resolved": "27%"}, "mean bond length": {"bar": "missed, with an error in a change of 2.7% among films, against a bar of 2% and 22% for predicting no change", "least_change_taken_as_resolved": "4%"}, "mean coordination number": {"bar": "missed, with an error in a change of 13% (15% among films), against a bar of 10% and 69% for predicting no change", "least_change_taken_as_resolved": "17%"}}, "failed": {"refractive index": "an error in a change of 76%, against a bar of 3.5% and 18% for predicting no change"}}, "atoms_in_the_cell": {"B": 67, "N": 9, "Si": 24}, "density_g_per_cm3": 2.292, "youngs_modulus_gpa": 193.524, "mean_coordination": 4.98, "mean_bond_length_angstrom": 1.899, "formation_energy_ev_per_atom": 0.102, "pressure_gpa": -7.317, "bulk_modulus_gpa": 112.25, "shear_modulus_gpa": 79.793, "hse06_gap_between_levels_at_gamma_ev": 0.293, "failures": ["It gave no response to a field. Its ε∞ was very uneven or far too large, as a level in the gap can make it, and is left out."], "structure_from_the_learned_potential": {"cubic_cell_side_angstrom": 10.337, "positions_angstrom": {"B": [[8.798, 2.107, 8.576], [1.362, 5.562, 1.781], [6.008, 8.732, 0.482], [7.62, 4.76, 3.64], [3.939, 0.331, 3.381], [10.176, 1.41, 6.004], [7.455, 10.229, 6.822], [9.985, 3.428, 8.151], [7.19, 8.637, 9.532], [5.129, 5.124, 0.209], [5.08, 9.983, 4.589], [3.275, 8.138, 1.619], [4.413, 2.764, 8.599], [1.395, 1.528, 7.013], [2.966, 7.587, 10.115], [10.173, 4.917, 1.629], [3.74, 5.929, 10.117], [0.272, 0.248, 7.422], [1.186, 0.129, 2.238], [1.795, 7.735, 8.711], [5.834, 0.323, 7.442], [3.607, 3.171, 7.184], [4.589, 0.163, 6.178], [9.087, 5.386, 2.962], [8.063, 2.565, 1.732], [5.129, 7.749, 1.932], [1.178, 1.107, 8.817], [2.982, 2.341, 1.52], [3.98, 2.104, 3.064], [2.378, 4.516, 2.895], [3.98, 0.878, 1.694], [3.862, 6.456, 2.114], [2.79, 1.503, 4.199], [4.378, 8.558, 0.32], [9.762, 0.67, 8.9], [6.205, 0.721, 5.617], [7.105, 10.026, 0.228], [5.281, 1.314, 8.761], [4.211, 8.7, 5.692], [2.227, 10.24, 3.712], [7.631, 8.494, 6.523], [8.191, 3.801, 5.897], [8.632, 4.218, 1.726], [1.13, 1.314, 3.65], [0.464, 2.993, 6.615], [9.988, 9.618, 2.078], [6.511, 7.247, 6.91], [0.138, 7.251, 8.66], [9.026, 2.644, 6.858], [2.478, 6.63, 1.089], [8.419, 5.324, 6.645], [0.562, 5.4, 3.331], [2.897, 9.803, 2.135], [8.883, 0.848, 7.267], [1.312, 2.827, 8.24], [5.261, 6.842, 5.634], [4.815, 7.706, 7.15], [9.213, 7.042, 2.335], [6.524, 8.892, 7.872], [0.01, 2.33, 9.414], [9.811, 5.775, 6.019], [8.456, 6.005, 1.234], [2.297, 0.735, 0.905], [4.584, 9.381, 7.52], [2.304, 2.792, 3.082], [1.274, 1.892, 1.942], [2.839, 3.488, 8.664]], "N": [[7.732, 1.713, 2.922], [6.388, 5.301, 3.157], [10.205, 1.165, 4.497], [7.51, 3.713, 4.69], [4.671, 5.466, 5.436], [3.642, 5.289, 2.968], [5.099, 2.947, 3.655], [2.173, 0.423, 9.74], [10.027, 8.127, 2.596]], "Si": [[10.201, 2.885, 0.977], [7.196, 5.712, 8.142], [3.169, 1.562, 6.096], [9.049, 9.815, 0.085], [7.349, 9.533, 4.744], [8.921, 0.492, 3.45], [6.615, 2.244, 4.213], [3.052, 9.455, 8.986], [1.091, 7.339, 3.321], [3.229, 4.972, 6.346], [5.219, 0.399, 0.241], [6.015, 3.829, 9.282], [2.262, 8.668, 4.996], [3.599, 3.72, 0.113], [5.61, 8.089, 3.96], [7.426, 2.016, 10.15], [8.667, 7.154, 9.779], [9.79, 5.427, 8.144], [3.361, 6.574, 8.11], [4.965, 4.655, 3.892], [1.047, 8.777, 7.093], [6.314, 6.015, 1.559], [0.985, 4.664, 5.385], [9.38, 7.599, 6.634]]}}, "structure_relaxed_by_dft": {"cubic_cell_side_angstrom": 10.337, "positions_angstrom": {"B": [[8.824, 2.174, 8.576], [1.311, 5.494, 1.816], [5.939, 8.421, 0.384], [7.63, 4.805, 3.705], [3.992, 0.311, 3.388], [10.207, 1.476, 5.99], [7.528, 0.035, 6.861], [10.052, 3.451, 8.22], [6.661, 7.879, 9.189], [4.967, 5.169, 0.419], [5.112, 9.984, 4.632], [3.201, 8.085, 1.546], [4.548, 2.838, 8.693], [1.43, 1.565, 7.011], [2.844, 7.538, 10.011], [10.098, 4.891, 1.594], [3.538, 5.837, 10.313], [0.282, 0.279, 7.395], [1.235, 0.127, 2.22], [1.715, 7.815, 8.688], [5.855, 0.402, 7.51], [3.804, 3.149, 7.236], [4.636, 0.158, 6.254], [9.109, 5.345, 3.013], [8.079, 2.504, 1.675], [5.133, 7.714, 1.828], [1.202, 1.106, 8.813], [3.056, 2.289, 1.52], [4.046, 2.08, 3.059], [2.422, 4.479, 2.823], [4.084, 0.817, 1.692], [4.067, 6.179, 1.726], [2.857, 1.482, 4.226], [4.308, 8.47, 0.17], [9.781, 0.702, 8.898], [6.226, 0.755, 5.634], [7.335, 9.197, 9.97], [5.527, 1.369, 8.926], [4.164, 8.741, 5.67], [2.261, 10.24, 3.696], [7.54, 8.604, 6.659], [8.22, 3.892, 5.972], [8.619, 4.153, 1.774], [1.182, 1.299, 3.642], [0.487, 3.043, 6.645], [10.06, 9.619, 2.026], [6.136, 7.894, 7.519], [0.033, 7.375, 8.596], [9.093, 2.733, 6.897], [2.388, 6.618, 1.095], [8.349, 5.543, 6.792], [0.525, 5.38, 3.372], [2.946, 9.802, 2.106], [8.931, 0.954, 7.232], [1.335, 2.823, 8.288], [4.806, 6.873, 5.42], [4.577, 7.607, 6.986], [9.287, 7.05, 2.382], [6.851, 9.316, 8.118], [0.035, 2.304, 9.446], [9.811, 5.782, 6.191], [8.458, 6.06, 1.268], [2.367, 0.732, 0.887], [4.639, 9.255, 7.504], [2.354, 2.753, 3.083], [1.345, 1.884, 1.925], [2.885, 3.408, 8.633]], "N": [[7.711, 1.665, 2.929], [6.403, 5.384, 3.243], [10.229, 1.206, 4.484], [7.539, 3.766, 4.759], [4.489, 5.459, 5.367], [3.675, 5.227, 2.826], [5.161, 2.953, 3.612], [2.221, 0.429, 9.719], [10.144, 8.12, 2.533]], "Si": [[10.096, 2.728, 1.037], [7.104, 5.995, 8.226], [3.235, 1.56, 6.139], [9.197, 9.805, 0.129], [7.315, 9.492, 4.812], [8.946, 0.49, 3.445], [6.657, 2.266, 4.232], [3.103, 9.473, 8.974], [1.332, 7.34, 3.038], [3.16, 4.864, 6.414], [5.299, 0.24, 0.197], [6.008, 4.215, 9.328], [2.223, 8.648, 4.925], [3.634, 3.639, 0.137], [5.476, 8.085, 3.896], [7.308, 2.357, 9.944], [8.722, 7.197, 9.863], [9.767, 5.413, 8.314], [3.178, 6.575, 8.045], [4.939, 4.649, 3.837], [1.001, 8.779, 7.019], [6.386, 5.991, 1.596], [0.948, 4.701, 5.397], [9.226, 7.61, 6.775]]}}, "run_times": ["melt and quenches on learned NEPs in LAMMPS, and an anneal on PET-MAD-S 1.6, 6 runs (100 atoms): 3,832 to 6,537 s each on 4 vCPUs (AMD EPYC).", "r²SCAN+rVV10 relaxation in VASP, 6 runs (100 atoms): 746 to 1,628 s each on 16 vCPUs (AMD EPYC, Intel Xeon).", "r²SCAN response to a field in VASP, 3 runs (100 atoms): 734 to 915 s each on 16 vCPUs (Intel Xeon).", "r²SCAN+rVV10 force constants in VASP, 3 runs (100 atoms): 358 to 782 s each on 16 vCPUs (AMD EPYC, Intel Xeon).", "r²SCAN+rVV10 elastic constants in VASP, 6 runs (100 atoms): 531 to 1,253 s each on 16 vCPUs (AMD EPYC, Intel Xeon).", "HSE06 levels in VASP, 4 runs (100 atoms): 72 to 93 s each on 16 vCPUs (Intel Xeon).", "r²SCAN optical spectrum in VASP, 4 runs (100 atoms): 286 to 564 s each on 16 vCPUs (AMD EPYC, Intel Xeon).", "r²SCAN response to a field in VASP, with no result: 42 s on 16 vCPUs (Intel Xeon)."]}